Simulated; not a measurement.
{"formula": "Na2RuTeO6", "space_group": "R3", "property": "electric field gradients and quadrupole couplings", "method": {"name": "r²SCAN", "program": "dft", "known_error": "In our tests on 74 crystals, none a known magnet or with a U, 83 quadrupole couplings lay typically 10% from the measured ones, but small ones can be far off, and in four salts with nearly degenerate d orbitals Fe's Mössbauer splittings were mostly 1.6 to 3 times too large."}, "notes": ["The gradients are for atoms at rest. Vzz is the tensor's principal value of largest size. A coupling is the size of eQVzz/h, for the isotope's tabulated quadrupole moment Q (Stone, IAEA, INDC(NDS)-0833, 2021). A site's number counts its element's sites in the structure's order.", "Spin–orbit coupling is left out, which can move the gradients at and beside Te. In our tests it moved some heavy elements' by next to nothing, and Bi's in Bi₂Se₃ by over half.", "The gradients are those of the magnetic state, whose order, uneven filling of the orbitals or slight distortion can give a site a gradient or an asymmetry that the structure's symmetry forbids. Where it makes a site's atoms differ, the largest is given. An NQR line leaves out the hyperfine field of that order, which would split it.", "The remaining notes are on the crystal's structure and ground state.", "The magnetic orders were compared without spin–orbit coupling, which is strong on Ru, and can change which is lowest.", "r²SCAN can choose the wrong magnetic order, or give one to a crystal that really has none."], "caution": "Some of these results are doubtful; see the notes after them.", "structure": {"cell": {"a": 5.27, "c": 15.741}, "sites": [["Na", "3a", 0, 0, 0], ["Na", "3a", 0, 0, 0.2798], ["Ru", "3a", 0, 0, 0.4748], ["Te", "3a", 0, 0, 0.8008], ["O", "9b", 0.0004, 0.3855, 0.0677], ["O", "9b", 0.0582, 0.7106, 0.5412]], "relaxed_in": "r²SCAN", "starting_structure": "a calculated one, made by putting other elements into a structure from the Materials Project or the Crystallography Open Database and relaxing it with the learned potential PET-OMat"}, "values": {"sites": {"Na1": {"Vzz_1e21_V_per_m2": 0.096, "asymmetry": 0.0, "Vzz_axis": "along c", "isotope": "23Na", "quadrupole_coupling_size_MHz": 0.242, "highest_NQR_line_MHz": 0.121}, "Na2": {"Vzz_1e21_V_per_m2": -0.077, "asymmetry": 0.0, "Vzz_axis": "along c", "isotope": "23Na", "quadrupole_coupling_size_MHz": 0.195, "highest_NQR_line_MHz": 0.097}, "Ru": {"Vzz_1e21_V_per_m2": -18.2, "asymmetry": 0.0, "isotope": "101Ru", "quadrupole_coupling_size_MHz": 202, "highest_NQR_line_MHz": 60.7}, "Te": {"Vzz_1e21_V_per_m2": 4.71, "asymmetry": 0.0}, "O1": {"Vzz_1e21_V_per_m2": 9.58, "asymmetry": 0.85, "isotope": "17O", "quadrupole_coupling_size_MHz": 5.93, "highest_NQR_line_MHz": 1.61}, "O2": {"Vzz_1e21_V_per_m2": 8.62, "asymmetry": 0.95, "isotope": "17O", "quadrupole_coupling_size_MHz": 5.34, "highest_NQR_line_MHz": 1.42}}}, "ground_state": {"method": "r²SCAN", "program": "dft", "energy_above_hull_meV_per_atom": 0, "magnetic_order": "ferromagnetic", "kind_of_order_is_decided_in_this_method": false}, "notes_on_the_results": {"notes": ["Where the asymmetry is near 1, Vzz's sign and axis say little.", "The remaining notes are on the crystal's structure and ground state.", "The magnetic order is undecided, since the lowest states are too close to rank with confidence.", "Without a U, the gap in r²SCAN of a compound with moments on an open d shell can be several times too narrow."]}, "run_times": {"this_property": ["r²SCAN single point with electric field gradients (10 atoms, 392 k-points, spin-polarised): 20 s on 16 vCPUs (Intel Xeon)."]}}